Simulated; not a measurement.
{"formula": "La3Ni13B2", "space_group": "P6/mmm", "property": "dilute substitutional solute", "of": {"solute": "Cu"}, "method": {"name": "r²SCAN supercell, relaxed in a fixed cell and corrected for its strain", "program": "dft", "known_error": "In pure non-magnetic metals, plain r²SCAN missed 22 measured heats of solution by 0.13 eV on average and up to 0.5, 32 changes of volume by 0.6 Å³ and up to 3.8, with transition metals' the worst, and 18 bindings with a vacancy by 0.07 eV and up to 0.2, and all three heats at saturation were 0.3 to 0.7 eV too high; no compound was checked; no magnet was checked in this functional."}, "notes": ["One atom of Cu took the place of one of Ni or La or B in an antiferromagnetic supercell of 108 atoms that repeats every 8.7 Å, and the atoms were relaxed in the fixed cell. Each of six unlike sites was calculated.", "An element's sites are numbered in the order in which the structure lists them."], "caution": "The crystal's structure or ground state is in some doubt; see the notes after the results.", "values": {"replaces": "Ni", "site": ["Ni", "4h", "1/3", "2/3", 0.3192], "heat_of_solution_from_its_element_eV": -0.17, "chemical_potential_of_the_replaced_atom_for_that_heat_from_its_element_eV": -0.13, "heat_of_solution_at_saturation_eV": -0.09, "change_of_volume_Å3_per_solute_atom": 1.4}, "structure": {"cell": {"a": 5.039, "c": 10.859}, "sites": [["La", "1a", 0, 0, 0], ["La", "2e", 0, 0, 0.3277], ["Ni", "3g", 0.5, 0, 0.5], ["Ni", "4h", "1/3", "2/3", 0.3192], ["Ni", "6i", 0.5, 0, 0.1319], ["B", "2c", "1/3", "2/3", 0]], "relaxed_in": "r²SCAN", "starting_structure": "a calculated one from the Materials Project"}, "ground_state": {"method": "r²SCAN", "program": "dft", "energy_above_hull_meV_per_atom": 5, "magnetic_order": "antiferromagnetic", "kind_of_order_is_decided_in_this_method": false}, "notes_on_the_results": {"notes": ["Its heat of solution on Ni2 is −0.17 eV, counted from fcc Cu (space group Fm-3m), so dissolving it gives off heat. That is for the growth of the host that favours the solute most, with a chemical potential, counted from the element at 0 K, of −0.13 eV for Ni, in equilibrium with solid LaNi₄B (structure by analogy) and solid LaNi₃B from the Materials Project. The heat would be −0.03 eV on Ni1, 0.51 eV on Ni3, 0.87 eV on La1, 0.91 eV on B and 1.82 eV on La2, in the growth that favours each. So those differences needn't be site preferences. The Cu prefers the site of Ni2 to that of B by 1.08 eV where the host is grown poorest in Ni or B, and the site of Ni2 to that of La1 by 0.98 eV where it is poorest in La. At saturation the heat on Ni2 is −0.09 eV, with chemical potentials, counted from the elements at 0 K, of −0.02 eV for Cu and −0.08 eV for Ni, in equilibrium with solid LaNi₅ and solid La₂Ni₅Cu₅ from the Materials Project. With little or no cost even then, it may dissolve far beyond the dilute limit, or form a compound that isn't listed.", "With the Cu on Ni2, relaxing moves the nearest atoms: 9 Ni by under 0.01 Å on average; 3 La by 0.06 Å outwards. The Cu ends 0.03 Å off the site, and as nearest neighbours has 9 Ni at 2.48 to 2.87 Å and 3 La at 2.97 Å. By the cell's stress and the host's bulk modulus, each atom of Cu would swell the crystal by 1.4 Å³, or 11% of a mean atom's volume. The Cu itself has next to no moment. The cell has a net moment of 0.57 μB.", "On Ni1 the Cu would change the volume by +1.0 Å³, and has 8 Ni at 2.48 to 2.54 Å. On Ni3 it would change the volume by +1.7 Å³, and has 2 B at 2.15 Å and 6 Ni at 2.46 to 2.52 Å. On La1 it would change the volume by −11.8 Å³, and has 12 Ni at 2.81 Å, 6 B at 2.89 Å and 2 La at 3.35 Å. On B it would change the volume by +8.6 Å³, and has 6 Ni at 2.29 Å.", "No site between the atoms was calculated. Each cell was relaxed again after the Cu had been pushed 0.3 Å off its place, so that no symmetry could hold it. That gained no more than 0.02 eV. A lower form may still have been missed. Zero-point motion and the entropy of vibrations are left out.", "The remaining notes are on the crystal's structure and ground state.", "The magnetic order is undecided, since the lowest states are too close to rank with confidence. DFT often gives a metal weak moments that the real one lacks, so this one's may not be real."]}, "run_times": {"this_property": ["Choice of a supercell: 1 s on 16 vCPUs (Intel Xeon).", "r²SCAN single point, 21 runs (spin-polarised): from 40 s (36 atoms, 441 k-points) to 17 min (108 atoms, 147 k-points) on 16 vCPUs, summing to 99 min.", "r²SCAN relaxation in a fixed cell, 18 runs (108 atoms, 18 k-points, spin-polarised): from 2.1 min to 12 min (both of those: 4 steps) on 16 vCPUs (AMD EPYC), summing to 1.8 h.", "Together these used 55 vCPU-hours.", "Its runs, timed or not, include those on the perfect crystal, but not any shared ones behind its elements' energies and its competing phases."]}}